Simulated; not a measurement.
{"material": "amorphous Si₀.₇Ca₀.₃O₁.₀₃N₀.₄₄ on GaN", "family": "amorphous insulators on GaN and silicon carbide", "design": {"channel": "GaN", "host": "Si", "guest": "Ca", "share": 0.3, "nitrogen": 0.3}, "what": "one periodic stack of amorphous Si₀.₇Ca₀.₃O₁.₀₃N₀.₄₄ and GaN(0001), with two interfaces", "formula": "Ca15Ga120H18N144O58Si35", "method": "Quenched from the melt with the learned potential PET-MAD, and partly relaxed in r²SCAN with the channel's inner planes held. The barriers use this stack's line-up, HSE06 edges for the channel, and dielectric-dependent PBE0 edges for the vibrating glass. The channel is two mirrored halves, whose backs are capped with hydrogen and face each other across a gap.", "check_against_measurements": {"summary": "Barriers for holes were compared with 18 photoemission values from three groups, mostly of simple oxides on GaN. A change of insulator within one group's values was 0.63 eV off, against 1.03 eV for predicting no change, but among the metal oxides alone it was hardly better than predicting no change. Barriers for electrons failed the same check (1.6 eV off, no better than no change), and oxynitrides, the interface's own dipole and the other properties are unchecked.", "properties": {"barrier for holes": {"bar": "missed, with an error in a change of 0.63 eV, where 0.5 was allowed and predicting no change gives 1.03", "least_change_taken_as_resolved": "0.65 eV"}}, "failed": {"barrier for electrons": "an error in a change of 1.63 eV, against a bar of 0.50 and 1.60 for predicting no change"}}, "known_limit": "Against 12 measured cases on GaN and SiC, ten of this method's conduction edges were within about 0.8 eV, as often high as low. MgO's was about 3 eV too low, and that of an oxide of Al and Ti 1.5 eV too high. So a change in the barrier for electrons between insulators was no better than predicting none.", "caveats": ["By our own rule, a cell is partly crystallised if its cations' strongest Bragg peak is over half a perfect crystal's. Glassy ones have 0.15 to 0.4 of it, and some lie between.", "The hybrid's gaps of these glasses can miss those of real films by about 2 eV either way. Silica's is 9.9 eV against a measured 8.9 (Afanas'ev and Stesmans, 2000), and MgO's barriers on GaN are 2.3 eV for holes and 0.1 for electrons, against a measured 1.2 and 2.8 (Supardan and colleagues, 2019)."], "against_photoemission": "This very pair wasn't compared. In the check's SiO₂ on GaN, the barrier for holes is within 0.1 eV of the median of 2 series of measurements (whose values span 1.2 eV). Nitrogen moves the valence edge, and this design may miss by another amount.", "quench_ps": 13.8, "partly_crystallised": false, "strongest_bragg_peak_of_the_cations": 0.142, "barriers_ev": {"electrons": 3.235, "holes": -0.009}, "r2scan_gap_at_one_k_point_ev": 0.84, "largest_force_left_ev_angstrom": 0.069, "structure_from_learned_potential": {"lattice_angstrom": [[9.567, 5.524, 0.0], [-9.567, 5.524, 0.0], [0.0, 0.0, 48.271]], "sites_fractional": [["Ga", 0.0084, 0.5022, 0.5835], ["Ga", 0.1478, 0.8244, 0.5825], ["Ga", 0.9986, 0.0021, 0.5805], ["Ga", 0.1735, 0.3408, 0.5815], ["Ga", 0.3362, 0.6688, 0.5782], ["Ga", 0.3388, 0.1743, 0.5803], ["Ga", 0.5117, 0.5079, 0.5806], ["Ga", 0.6663, 0.8348, 0.5825], ["Ga", 0.4948, 0.9955, 0.5796], ["Ga", 0.6712, 0.338, 0.58], ["Ga", 0.8548, 0.6758, 0.5805], ["Ga", 0.8347, 0.1651, 0.5837], ["N", 0.1683, 0.6686, 0.5686], ["N", 0.3247, 0.9961, 0.5702], ["N", 0.1675, 0.1712, 0.5694], ["N", 0.3405, 0.504, 0.5677], ["N", 0.5017, 0.833, 0.5667], ["N", 0.5041, 0.3381, 0.5661], ["N", 0.6812, 0.6748, 0.5687], ["N", 0.8315, 0.9999, 0.5685], ["N", 0.666, 0.1645, 0.5687], ["N", 0.8443, 0.503, 0.5682], ["N", 0.0039, 0.8458, 0.5645], ["N", 0.0023, 0.3343, 0.5695], ["Ga", 0.1658, 0.6668, 0.5274], ["Ga", 0.3312, 0.999, 0.5281], ["Ga", 0.1664, 0.1669, 0.5277], ["Ga", 0.3345, 0.4998, 0.527], ["Ga", 0.5011, 0.8335, 0.5266], ["Ga", 0.5008, 0.3342, 0.5266], ["Ga", 0.6693, 0.6684, 0.5279], ["Ga", 0.8328, 0.9998, 0.5278], ["Ga", 0.6673, 0.1666, 0.5278], ["Ga", 0.835, 0.5005, 0.5275], ["Ga", 0.0003, 0.8349, 0.5258], ["Ga", 0.9996, 0.3333, 0.5282], ["N", 0.0, 0.5, 0.5142], ["N", 0.1667, 0.8333, 0.5142], ["N", 0.0, 0.0, 0.5142], ["N", 0.1667, 0.3333, 0.5142], ["N", 0.3333, 0.6667, 0.5142], ["N", 0.3333, 0.1667, 0.5142], ["N", 0.5, 0.5, 0.5142], ["N", 0.6667, 0.8333, 0.5142], ["N", 0.5, 0.0, 0.5142], ["N", 0.6667, 0.3333, 0.5142], ["N", 0.8333, 0.6667, 0.5142], ["N", 0.8333, 0.1667, 0.5142], ["Ga", 0.0, 0.5, 0.4736], ["Ga", 0.1667, 0.8333, 0.4736], ["Ga", 0.0, 0.0, 0.4736], ["Ga", 0.1667, 0.3333, 0.4736], ["Ga", 0.3333, 0.6667, 0.4736], ["Ga", 0.3333, 0.1667, 0.4736], ["Ga", 0.5, 0.5, 0.4736], ["Ga", 0.6667, 0.8333, 0.4736], ["Ga", 0.5, 0.0, 0.4736], ["Ga", 0.6667, 0.3333, 0.4736], ["Ga", 0.8333, 0.6667, 0.4736], ["Ga", 0.8333, 0.1667, 0.4736], ["N", 0.1667, 0.6667, 0.4604], ["N", 0.3333, 1.0, 0.4604], ["N", 0.1667, 0.1667, 0.4604], ["N", 0.3333, 0.5, 0.4604], ["N", 0.5, 0.8333, 0.4604], ["N", 0.5, 0.3333, 0.4604], ["N", 0.6667, 0.6667, 0.4604], ["N", 0.8333, 1.0, 0.4604], ["N", 0.6667, 0.1667, 0.4604], ["N", 0.8333, 0.5, 0.4604], ["N", 0.0, 0.8333, 0.4604], ["N", 1.0, 0.3333, 0.4604], ["Ga", 0.1667, 0.6667, 0.4198], ["Ga", 0.3333, 1.0, 0.4198], ["Ga", 0.1667, 0.1667, 0.4198], ["Ga", 0.3333, 0.5, 0.4198], ["Ga", 0.5, 0.8333, 0.4198], ["Ga", 0.5, 0.3333, 0.4198], ["Ga", 0.6667, 0.6667, 0.4198], ["Ga", 0.8333, 1.0, 0.4198], ["Ga", 0.6667, 0.1667, 0.4198], ["Ga", 0.8333, 0.5, 0.4198], ["Ga", 0.0, 0.8333, 0.4198], ["Ga", 1.0, 0.3333, 0.4198], ["N", 0.0, 0.5, 0.4066], ["N", 0.1667, 0.8333, 0.4066], ["N", 0.0, 0.0, 0.4066], ["N", 0.1667, 0.3333, 0.4066], ["N", 0.3333, 0.6667, 0.4066], ["N", 0.3333, 0.1667, 0.4066], ["N", 0.5, 0.5, 0.4066], ["N", 0.6667, 0.8333, 0.4066], ["N", 0.5, 0.0, 0.4066], ["N", 0.6667, 0.3333, 0.4066], ["N", 0.8333, 0.6667, 0.4066], ["N", 0.8333, 0.1667, 0.4066], ["Ga", 0.0, 0.5, 0.366], ["Ga", 0.1667, 0.8333, 0.366], ["Ga", 0.0, 0.0, 0.366], ["Ga", 0.1667, 0.3333, 0.366], ["Ga", 0.3333, 0.6667, 0.366], ["Ga", 0.3333, 0.1667, 0.366], ["Ga", 0.5, 0.5, 0.366], ["Ga", 0.6667, 0.8333, 0.366], ["Ga", 0.5, 0.0, 0.366], ["Ga", 0.6667, 0.3333, 0.366], ["Ga", 0.8333, 0.6667, 0.366], ["Ga", 0.8333, 0.1667, 0.366], ["N", 0.1667, 0.6667, 0.3528], ["N", 0.3333, 1.0, 0.3528], ["N", 0.1667, 0.1667, 0.3528], ["N", 0.3333, 0.5, 0.3528], ["N", 0.5, 0.8333, 0.3528], ["N", 0.5, 0.3333, 0.3528], ["N", 0.6667, 0.6667, 0.3528], ["N", 0.8333, 1.0, 0.3528], ["N", 0.6667, 0.1667, 0.3528], ["N", 0.8333, 0.5, 0.3528], ["N", 0.0, 0.8333, 0.3528], ["N", 1.0, 0.3333, 0.3528], ["H", 0.3333, 1.0, 0.3316], ["H", 0.1667, 0.1667, 0.3316], ["H", 0.3333, 0.5, 0.3316], ["H", 0.5, 0.8333, 0.3316], ["H", 0.6667, 0.6667, 0.3316], ["H", 0.6667, 0.1667, 0.3316], ["H", 0.8333, 0.5, 0.3316], ["H", 0.0, 0.8333, 0.3316], ["H", 1.0, 0.3333, 0.3316], ["Ga", 0.9949, 0.5001, 0.0006], ["Ga", 0.163, 0.8329, 0.0019], ["Ga", 0.9969, 0.9981, 0.0002], ["Ga", 0.1691, 0.3309, 0.9998], ["Ga", 0.3269, 0.6613, 0.9998], ["Ga", 0.3311, 0.1644, 0.9981], ["Ga", 0.5063, 0.5013, 1.0], ["Ga", 0.6661, 0.8328, 0.0016], ["Ga", 0.4943, 0.9965, 0.0012], ["Ga", 0.6626, 0.3259, 0.9987], ["Ga", 0.8324, 0.6652, 0.0026], ["Ga", 0.8256, 0.1605, 0.0007], ["N", 0.1651, 0.6654, 0.0136], ["N", 0.3298, 0.9999, 0.0144], ["N", 0.165, 0.1634, 0.0125], ["N", 0.3361, 0.5002, 0.0125], ["N", 0.4946, 0.8275, 0.0125], ["N", 0.4971, 0.3299, 0.0119], ["N", 0.6676, 0.6673, 0.0149], ["N", 0.8331, 0.9993, 0.0139], ["N", 0.6627, 0.1627, 0.0148], ["N", 0.8265, 0.4951, 0.0131], ["N", 0.9964, 0.832, 0.0146], ["N", 0.9986, 0.3313, 0.0112], ["Ga", 0.167, 0.6669, 0.0541], ["Ga", 0.3333, 0.0008, 0.0541], ["Ga", 0.1671, 0.1659, 0.0534], ["Ga", 0.3344, 0.5005, 0.0535], ["Ga", 0.4991, 0.8327, 0.0537], ["Ga", 0.4996, 0.3323, 0.053], ["Ga", 0.6667, 0.6666, 0.0546], ["Ga", 0.8337, 0.0001, 0.0541], ["Ga", 0.6661, 0.1665, 0.0543], ["Ga", 0.8318, 0.4987, 0.0539], ["Ga", 0.9998, 0.8336, 0.0545], ["Ga", 0.9998, 0.3328, 0.0532], ["N", 0.0, 0.5, 0.0671], ["N", 0.1667, 0.8333, 0.0671], ["N", 0.0, 0.0, 0.0671], ["N", 0.1667, 0.3333, 0.0671], ["N", 0.3333, 0.6667, 0.0671], ["N", 0.3333, 0.1667, 0.0671], ["N", 0.5, 0.5, 0.0671], ["N", 0.6667, 0.8333, 0.0671], ["N", 0.5, 0.0, 0.0671], ["N", 0.6667, 0.3333, 0.0671], ["N", 0.8333, 0.6667, 0.0671], ["N", 0.8333, 0.1667, 0.0671], ["Ga", 0.0, 0.5, 0.1076], ["Ga", 0.1667, 0.8333, 0.1076], ["Ga", 0.0, 0.0, 0.1076], ["Ga", 0.1667, 0.3333, 0.1076], ["Ga", 0.3333, 0.6667, 0.1076], ["Ga", 0.3333, 0.1667, 0.1076], ["Ga", 0.5, 0.5, 0.1076], ["Ga", 0.6667, 0.8333, 0.1076], ["Ga", 0.5, 0.0, 0.1076], ["Ga", 0.6667, 0.3333, 0.1076], ["Ga", 0.8333, 0.6667, 0.1076], ["Ga", 0.8333, 0.1667, 0.1076], ["N", 0.1667, 0.6667, 0.1209], ["N", 0.3333, 1.0, 0.1209], ["N", 0.1667, 0.1667, 0.1209], ["N", 0.3333, 0.5, 0.1209], ["N", 0.5, 0.8333, 0.1209], ["N", 0.5, 0.3333, 0.1209], ["N", 0.6667, 0.6667, 0.1209], ["N", 0.8333, 1.0, 0.1209], ["N", 0.6667, 0.1667, 0.1209], ["N", 0.8333, 0.5, 0.1209], ["N", 0.0, 0.8333, 0.1209], ["N", 1.0, 0.3333, 0.1209], ["Ga", 0.1667, 0.6667, 0.1614], ["Ga", 0.3333, 1.0, 0.1614], ["Ga", 0.1667, 0.1667, 0.1614], ["Ga", 0.3333, 0.5, 0.1614], ["Ga", 0.5, 0.8333, 0.1614], ["Ga", 0.5, 0.3333, 0.1614], ["Ga", 0.6667, 0.6667, 0.1614], ["Ga", 0.8333, 1.0, 0.1614], ["Ga", 0.6667, 0.1667, 0.1614], ["Ga", 0.8333, 0.5, 0.1614], ["Ga", 0.0, 0.8333, 0.1614], ["Ga", 1.0, 0.3333, 0.1614], ["N", 0.0, 0.5, 0.1747], ["N", 0.1667, 0.8333, 0.1747], ["N", 0.0, 0.0, 0.1747], ["N", 0.1667, 0.3333, 0.1747], ["N", 0.3333, 0.6667, 0.1747], ["N", 0.3333, 0.1667, 0.1747], ["N", 0.5, 0.5, 0.1747], ["N", 0.6667, 0.8333, 0.1747], ["N", 0.5, 0.0, 0.1747], ["N", 0.6667, 0.3333, 0.1747], ["N", 0.8333, 0.6667, 0.1747], ["N", 0.8333, 0.1667, 0.1747], ["Ga", 0.0, 0.5, 0.2152], ["Ga", 0.1667, 0.8333, 0.2152], ["Ga", 0.0, 0.0, 0.2152], ["Ga", 0.1667, 0.3333, 0.2152], ["Ga", 0.3333, 0.6667, 0.2152], ["Ga", 0.3333, 0.1667, 0.2152], ["Ga", 0.5, 0.5, 0.2152], ["Ga", 0.6667, 0.8333, 0.2152], ["Ga", 0.5, 0.0, 0.2152], ["Ga", 0.6667, 0.3333, 0.2152], ["Ga", 0.8333, 0.6667, 0.2152], ["Ga", 0.8333, 0.1667, 0.2152], ["N", 0.1667, 0.6667, 0.2285], ["N", 0.3333, 1.0, 0.2285], ["N", 0.1667, 0.1667, 0.2285], ["N", 0.3333, 0.5, 0.2285], ["N", 0.5, 0.8333, 0.2285], ["N", 0.5, 0.3333, 0.2285], ["N", 0.6667, 0.6667, 0.2285], ["N", 0.8333, 1.0, 0.2285], ["N", 0.6667, 0.1667, 0.2285], ["N", 0.8333, 0.5, 0.2285], ["N", 0.0, 0.8333, 0.2285], ["N", 1.0, 0.3333, 0.2285], ["H", 0.3333, 1.0, 0.2496], ["H", 0.1667, 0.1667, 0.2496], ["H", 0.3333, 0.5, 0.2496], ["H", 0.5, 0.8333, 0.2496], ["H", 0.6667, 0.6667, 0.2496], ["H", 0.6667, 0.1667, 0.2496], ["H", 0.8333, 0.5, 0.2496], ["H", 0.0, 0.8333, 0.2496], ["H", 1.0, 0.3333, 0.2496], ["N", 0.8086, 0.4713, 0.8517], ["O", 0.2349, 0.5241, 0.6672], ["Ca", 0.2104, 0.2302, 0.6511], ["O", 0.5123, 0.0804, 0.8755], ["Ca", 0.3391, 0.9753, 0.7485], ["Ca", 0.8046, 0.6297, 0.886], ["Si", 0.6426, 0.1366, 0.9518], ["O", 0.6704, 0.2882, 0.9617], ["N", 0.4561, 0.3036, 0.8721], ["O", 0.4969, 0.0928, 0.6722], ["Si", 0.3404, 0.251, 0.7084], ["Si", 0.2428, 0.8226, 0.8993], ["N", 0.7682, 0.231, 0.7665], ["Si", 0.0067, 0.8482, 0.9508], ["Si", 0.9786, 0.9699, 0.7397], ["O", 0.6946, 0.7081, 0.9187], ["Si", 0.4887, 0.4545, 0.8552], ["Si", 0.7874, 0.3095, 0.8449], ["O", 0.7345, 0.7364, 0.7989], ["Si", 0.6839, 0.6789, 0.9509], ["N", 0.151, 0.4205, 0.72], ["Si", 0.5493, 0.7652, 0.6872], ["Si", 0.1979, 0.516, 0.6343], ["N", 0.492, 0.2577, 0.7127], ["Si", 0.6512, 0.0789, 0.8865], ["Si", 0.4804, 0.1844, 0.8563], ["N", 0.8168, 0.8553, 0.7483], ["N", 0.6164, 0.8054, 0.6219], ["O", 0.2685, 0.6089, 0.9591], ["Si", 0.4814, 0.8546, 0.7931], ["Ca", 0.6559, 0.158, 0.6379], ["O", 0.9164, 0.8533, 0.8674], ["O", 0.1001, 0.0344, 0.7653], ["N", 0.9984, 0.7302, 0.6124], ["O", 0.6724, 0.8102, 0.9638], ["O", 0.3326, 0.1425, 0.9587], ["O", 0.7276, 0.3271, 0.6742], ["Si", 0.1471, 0.2004, 0.7577], ["Ca", 0.3194, 0.248, 0.9139], ["O", 0.1025, 0.4411, 0.9275], ["O", 0.7997, 0.7308, 0.6426], ["O", 0.2162, 0.3372, 0.9628], ["Ca", 0.2998, 0.8264, 0.8377], ["N", 0.6665, 0.3498, 0.6182], ["Si", 0.1469, 0.9388, 0.6918], ["O", 0.6705, 0.126, 0.9189], ["O", 0.7032, 0.8953, 0.6927], ["O", 0.6617, 0.9388, 0.8851], ["O", 0.8746, 0.2667, 0.7145], ["O", 0.9927, 0.9813, 0.6205], ["N", 0.7792, 0.472, 0.7927], ["N", 0.4337, 0.6515, 0.7123], ["O", 0.3285, 0.6688, 0.6204], ["O", 0.5598, 0.6496, 0.6673], ["O", 0.124, 0.082, 0.8957], ["Si", 0.0501, 0.9232, 0.8874], ["Si", 0.4642, 0.6529, 0.7482], ["Ca", 0.7476, 0.8478, 0.8397], ["O", 0.1348, 0.6906, 0.9188], ["Si", 0.0177, 0.256, 0.7084], ["O", 0.3679, 0.2289, 0.6172], ["Si", 0.739, 0.8553, 0.7786], ["O", 0.454, 0.7536, 0.82], ["Ca", 0.3843, 0.5183, 0.8041], ["N", 0.6121, 0.2545, 0.8305], ["O", 0.3736, 0.064, 0.8325], ["N", 0.4783, 0.0036, 0.9622], ["O", 0.2021, 0.3845, 0.6201], ["N", 0.541, 0.5158, 0.6197], ["O", 0.016, 0.2068, 0.6769], ["Ca", 0.8455, 0.0132, 0.654], ["O", 0.3372, 0.778, 0.8823], ["O", 0.294, 0.2469, 0.7404], ["Si", 0.5666, 0.2603, 0.6828], ["O", 0.4996, 0.3299, 0.6613], ["O", 0.5707, 0.5307, 0.9637], ["N", 0.1691, 0.3336, 0.7769], ["O", 0.8291, 0.1431, 0.621], ["O", 0.476, 0.9515, 0.6177], ["Ca", 0.8596, 0.5039, 0.6459], ["Si", 0.4977, 0.1208, 0.8071], ["Si", 0.7623, 0.1277, 0.7956], ["N", 0.4626, 0.8344, 0.6679], ["Si", 0.9687, 0.8324, 0.6338], ["O", 0.9832, 0.9764, 0.9611], ["N", 0.2574, 0.8861, 0.6984], ["O", 0.4461, 0.1604, 0.7798], ["Si", 0.152, 0.4497, 0.7566], ["N", 0.1593, 0.8627, 0.9634], ["O", 0.9949, 0.5455, 0.964], ["Ca", 0.8072, 0.644, 0.7611], ["O", 0.1518, 0.8568, 0.8766], ["N", 0.8095, 0.0074, 0.7961], ["O", 0.224, 0.1141, 0.6897], ["Si", 0.5239, 0.3566, 0.6281], ["O", 0.5583, 0.4594, 0.8232], ["N", 0.0011, 0.4586, 0.7623], ["Si", 0.8535, 0.3546, 0.7398], ["N", 0.5628, 0.8115, 0.7665], ["Si", 0.2911, 0.5012, 0.6981], ["Si", 0.4231, 0.9421, 0.6897], ["Si", 0.3239, 0.9922, 0.9514], ["O", 0.3276, 0.3755, 0.6914], ["O", 0.5054, 0.9673, 0.7188], ["O", 0.0333, 0.8971, 0.717], ["Si", 0.1141, 0.5796, 0.9422], ["O", 0.7814, 0.4458, 0.7337], ["O", 0.7811, 0.2073, 0.8697], ["O", 0.6134, 0.6053, 0.8671], ["O", 0.8492, 0.7055, 0.9622], ["Si", 0.4728, 0.8189, 0.633], ["N", 0.5837, 0.0299, 0.8035], ["O", 0.0519, 0.5053, 0.6241], ["Si", 0.6282, 0.6691, 0.6368], ["O", 0.987, 0.8302, 0.9174], ["N", 0.8633, 0.2834, 0.8161], ["O", 0.522, 0.5498, 0.7573], ["Si", 0.6989, 0.4426, 0.8235], ["O", 0.3046, 0.5961, 0.7618], ["O", 0.0533, 0.8841, 0.663], ["N", 0.0133, 0.1379, 0.7319], ["O", 0.7675, 0.1093, 0.9641], ["O", 0.3166, 0.9659, 0.918], ["O", 0.335, 0.8525, 0.7873], ["Ca", 0.7186, 0.0185, 0.7322], ["Si", 0.2476, 0.4592, 0.9411], ["Ca", 0.7991, 0.9724, 0.9286], ["O", 0.3595, 0.4785, 0.8502], ["Ca", 0.5581, 0.3548, 0.7554], ["O", 0.3596, 0.4808, 0.9186], ["Si", 0.869, 0.3848, 0.7881], ["Ca", 0.4738, 0.6728, 0.8889]]}, "structure_after_r2scan": {"lattice_angstrom": [[9.567, 5.524, 0.0], [-9.567, 5.524, 0.0], [0.0, 0.0, 48.271]], "sites_fractional": [["Ga", 0.0073, 0.5019, 0.5838], ["Ga", 0.1478, 0.8243, 0.583], ["Ga", 0.9976, 0.0011, 0.5806], ["Ga", 0.1727, 0.3406, 0.5816], ["Ga", 0.3355, 0.6689, 0.5785], ["Ga", 0.3382, 0.1745, 0.5805], ["Ga", 0.5108, 0.5074, 0.581], ["Ga", 0.6653, 0.8342, 0.5827], ["Ga", 0.495, 0.9959, 0.5798], ["Ga", 0.6704, 0.338, 0.5806], ["Ga", 0.855, 0.6758, 0.581], ["Ga", 0.834, 0.1645, 0.5839], ["N", 0.1676, 0.6683, 0.5686], ["N", 0.325, 0.9968, 0.5701], ["N", 0.1667, 0.1709, 0.5693], ["N", 0.3402, 0.5045, 0.5677], ["N", 0.5008, 0.8328, 0.5667], ["N", 0.5037, 0.3385, 0.5662], ["N", 0.6807, 0.6743, 0.5689], ["N", 0.8309, 0.9996, 0.5685], ["N", 0.6657, 0.1648, 0.5687], ["N", 0.8438, 0.5032, 0.5684], ["N", 0.0039, 0.8451, 0.5646], ["N", 0.0018, 0.3343, 0.5695], ["Ga", 0.1656, 0.6667, 0.5277], ["Ga", 0.331, 0.9989, 0.5283], ["Ga", 0.1662, 0.167, 0.528], ["Ga", 0.3345, 0.5, 0.5273], ["Ga", 0.501, 0.8334, 0.5268], ["Ga", 0.5009, 0.3344, 0.5269], ["Ga", 0.6695, 0.6685, 0.5282], ["Ga", 0.8326, 0.9997, 0.528], ["Ga", 0.6673, 0.1667, 0.5281], ["Ga", 0.8351, 0.5006, 0.5278], ["Ga", 0.0003, 0.8349, 0.526], ["Ga", 0.9995, 0.3334, 0.5284], ["N", 0.0, 0.5, 0.5142], ["N", 0.1667, 0.8333, 0.5142], ["N", 0.0, 0.0, 0.5142], ["N", 0.1667, 0.3333, 0.5142], ["N", 0.3333, 0.6667, 0.5142], ["N", 0.3333, 0.1667, 0.5142], ["N", 0.5, 0.5, 0.5142], ["N", 0.6667, 0.8333, 0.5142], ["N", 0.5, 0.0, 0.5142], ["N", 0.6667, 0.3333, 0.5142], ["N", 0.8333, 0.6667, 0.5142], ["N", 0.8333, 0.1667, 0.5142], ["Ga", 0.0, 0.5, 0.4736], ["Ga", 0.1667, 0.8333, 0.4736], ["Ga", 0.0, 0.0, 0.4736], ["Ga", 0.1667, 0.3333, 0.4736], ["Ga", 0.3333, 0.6667, 0.4736], ["Ga", 0.3333, 0.1667, 0.4736], ["Ga", 0.5, 0.5, 0.4736], ["Ga", 0.6667, 0.8333, 0.4736], ["Ga", 0.5, 0.0, 0.4736], ["Ga", 0.6667, 0.3333, 0.4736], ["Ga", 0.8333, 0.6667, 0.4736], ["Ga", 0.8333, 0.1667, 0.4736], ["N", 0.1667, 0.6667, 0.4604], ["N", 0.3333, 1.0, 0.4604], ["N", 0.1667, 0.1667, 0.4604], ["N", 0.3333, 0.5, 0.4604], ["N", 0.5, 0.8333, 0.4604], ["N", 0.5, 0.3333, 0.4604], ["N", 0.6667, 0.6667, 0.4604], ["N", 0.8333, 1.0, 0.4604], ["N", 0.6667, 0.1667, 0.4604], ["N", 0.8333, 0.5, 0.4604], ["N", 0.0, 0.8333, 0.4604], ["N", 1.0, 0.3333, 0.4604], ["Ga", 0.1667, 0.6667, 0.4198], ["Ga", 0.3333, 1.0, 0.4198], ["Ga", 0.1667, 0.1667, 0.4198], ["Ga", 0.3333, 0.5, 0.4198], ["Ga", 0.5, 0.8333, 0.4198], ["Ga", 0.5, 0.3333, 0.4198], ["Ga", 0.6667, 0.6667, 0.4198], ["Ga", 0.8333, 1.0, 0.4198], ["Ga", 0.6667, 0.1667, 0.4198], ["Ga", 0.8333, 0.5, 0.4198], ["Ga", 0.0, 0.8333, 0.4198], ["Ga", 1.0, 0.3333, 0.4198], ["N", 0.0, 0.5, 0.4066], ["N", 0.1667, 0.8333, 0.4066], ["N", 0.0, 0.0, 0.4066], ["N", 0.1667, 0.3333, 0.4066], ["N", 0.3333, 0.6667, 0.4066], ["N", 0.3333, 0.1667, 0.4066], ["N", 0.5, 0.5, 0.4066], ["N", 0.6667, 0.8333, 0.4066], ["N", 0.5, 0.0, 0.4066], ["N", 0.6667, 0.3333, 0.4066], ["N", 0.8333, 0.6667, 0.4066], ["N", 0.8333, 0.1667, 0.4066], ["Ga", 0.0, 0.5, 0.366], ["Ga", 0.1667, 0.8333, 0.366], ["Ga", 0.0, 0.0, 0.366], ["Ga", 0.1667, 0.3333, 0.366], ["Ga", 0.3333, 0.6667, 0.366], ["Ga", 0.3333, 0.1667, 0.366], ["Ga", 0.5, 0.5, 0.366], ["Ga", 0.6667, 0.8333, 0.366], ["Ga", 0.5, 0.0, 0.366], ["Ga", 0.6667, 0.3333, 0.366], ["Ga", 0.8333, 0.6667, 0.366], ["Ga", 0.8333, 0.1667, 0.366], ["N", 0.1667, 0.6667, 0.3528], ["N", 0.3333, 1.0, 0.3528], ["N", 0.1667, 0.1667, 0.3528], ["N", 0.3333, 0.5, 0.3528], ["N", 0.5, 0.8333, 0.3528], ["N", 0.5, 0.3333, 0.3528], ["N", 0.6667, 0.6667, 0.3528], ["N", 0.8333, 1.0, 0.3528], ["N", 0.6667, 0.1667, 0.3528], ["N", 0.8333, 0.5, 0.3528], ["N", 0.0, 0.8333, 0.3528], ["N", 1.0, 0.3333, 0.3528], ["H", 0.3333, 1.0, 0.3316], ["H", 0.1667, 0.1667, 0.3316], ["H", 0.3333, 0.5, 0.3316], ["H", 0.5, 0.8333, 0.3316], ["H", 0.6667, 0.6667, 0.3316], ["H", 0.6667, 0.1667, 0.3316], ["H", 0.8333, 0.5, 0.3316], ["H", 0.0, 0.8333, 0.3316], ["H", 1.0, 0.3333, 0.3316], ["Ga", 0.9949, 0.4999, 0.0001], ["Ga", 0.1632, 0.8332, 0.0016], ["Ga", 0.9963, 0.9975, 0.0001], ["Ga", 0.1692, 0.3306, 0.9991], ["Ga", 0.3265, 0.6608, 0.9994], ["Ga", 0.3309, 0.1633, 0.9975], ["Ga", 0.5062, 0.5002, 0.9996], ["Ga", 0.6655, 0.8319, 0.0012], ["Ga", 0.4936, 0.9959, 0.0007], ["Ga", 0.6626, 0.3244, 0.9978], ["Ga", 0.8323, 0.6649, 0.0025], ["Ga", 0.8248, 0.1588, 0.0001], ["N", 0.1649, 0.6649, 0.0135], ["N", 0.33, 0.9999, 0.0143], ["N", 0.1654, 0.1635, 0.0123], ["N", 0.3361, 0.4998, 0.0123], ["N", 0.4944, 0.8271, 0.0124], ["N", 0.4975, 0.3288, 0.0116], ["N", 0.6673, 0.6663, 0.0149], ["N", 0.8324, 0.9981, 0.0139], ["N", 0.6624, 0.1621, 0.0145], ["N", 0.8261, 0.494, 0.0129], ["N", 0.9965, 0.8317, 0.0147], ["N", 0.9984, 0.3307, 0.0109], ["Ga", 0.167, 0.6669, 0.0539], ["Ga", 0.3334, 0.0009, 0.054], ["Ga", 0.1672, 0.166, 0.0531], ["Ga", 0.3344, 0.5005, 0.0533], ["Ga", 0.499, 0.8326, 0.0535], ["Ga", 0.4998, 0.332, 0.0527], ["Ga", 0.6666, 0.6666, 0.0545], ["Ga", 0.8336, 0.9999, 0.0539], ["Ga", 0.666, 0.1665, 0.054], ["Ga", 0.8315, 0.4984, 0.0536], ["Ga", 0.9997, 0.8336, 0.0545], ["Ga", 0.9998, 0.3327, 0.0529], ["N", 0.0, 0.5, 0.0671], ["N", 0.1667, 0.8333, 0.0671], ["N", 0.0, 0.0, 0.0671], ["N", 0.1667, 0.3333, 0.0671], ["N", 0.3333, 0.6667, 0.0671], ["N", 0.3333, 0.1667, 0.0671], ["N", 0.5, 0.5, 0.0671], ["N", 0.6667, 0.8333, 0.0671], ["N", 0.5, 0.0, 0.0671], ["N", 0.6667, 0.3333, 0.0671], ["N", 0.8333, 0.6667, 0.0671], ["N", 0.8333, 0.1667, 0.0671], ["Ga", 0.0, 0.5, 0.1076], ["Ga", 0.1667, 0.8333, 0.1076], ["Ga", 0.0, 0.0, 0.1076], ["Ga", 0.1667, 0.3333, 0.1076], ["Ga", 0.3333, 0.6667, 0.1076], ["Ga", 0.3333, 0.1667, 0.1076], ["Ga", 0.5, 0.5, 0.1076], ["Ga", 0.6667, 0.8333, 0.1076], ["Ga", 0.5, 0.0, 0.1076], ["Ga", 0.6667, 0.3333, 0.1076], ["Ga", 0.8333, 0.6667, 0.1076], ["Ga", 0.8333, 0.1667, 0.1076], ["N", 0.1667, 0.6667, 0.1209], ["N", 0.3333, 1.0, 0.1209], ["N", 0.1667, 0.1667, 0.1209], ["N", 0.3333, 0.5, 0.1209], ["N", 0.5, 0.8333, 0.1209], ["N", 0.5, 0.3333, 0.1209], ["N", 0.6667, 0.6667, 0.1209], ["N", 0.8333, 1.0, 0.1209], ["N", 0.6667, 0.1667, 0.1209], ["N", 0.8333, 0.5, 0.1209], ["N", 0.0, 0.8333, 0.1209], ["N", 1.0, 0.3333, 0.1209], ["Ga", 0.1667, 0.6667, 0.1614], ["Ga", 0.3333, 1.0, 0.1614], ["Ga", 0.1667, 0.1667, 0.1614], ["Ga", 0.3333, 0.5, 0.1614], ["Ga", 0.5, 0.8333, 0.1614], ["Ga", 0.5, 0.3333, 0.1614], ["Ga", 0.6667, 0.6667, 0.1614], ["Ga", 0.8333, 1.0, 0.1614], ["Ga", 0.6667, 0.1667, 0.1614], ["Ga", 0.8333, 0.5, 0.1614], ["Ga", 0.0, 0.8333, 0.1614], ["Ga", 1.0, 0.3333, 0.1614], ["N", 0.0, 0.5, 0.1747], ["N", 0.1667, 0.8333, 0.1747], ["N", 0.0, 0.0, 0.1747], ["N", 0.1667, 0.3333, 0.1747], ["N", 0.3333, 0.6667, 0.1747], ["N", 0.3333, 0.1667, 0.1747], ["N", 0.5, 0.5, 0.1747], ["N", 0.6667, 0.8333, 0.1747], ["N", 0.5, 0.0, 0.1747], ["N", 0.6667, 0.3333, 0.1747], ["N", 0.8333, 0.6667, 0.1747], ["N", 0.8333, 0.1667, 0.1747], ["Ga", 0.0, 0.5, 0.2152], ["Ga", 0.1667, 0.8333, 0.2152], ["Ga", 0.0, 0.0, 0.2152], ["Ga", 0.1667, 0.3333, 0.2152], ["Ga", 0.3333, 0.6667, 0.2152], ["Ga", 0.3333, 0.1667, 0.2152], ["Ga", 0.5, 0.5, 0.2152], ["Ga", 0.6667, 0.8333, 0.2152], ["Ga", 0.5, 0.0, 0.2152], ["Ga", 0.6667, 0.3333, 0.2152], ["Ga", 0.8333, 0.6667, 0.2152], ["Ga", 0.8333, 0.1667, 0.2152], ["N", 0.1667, 0.6667, 0.2285], ["N", 0.3333, 1.0, 0.2285], ["N", 0.1667, 0.1667, 0.2285], ["N", 0.3333, 0.5, 0.2285], ["N", 0.5, 0.8333, 0.2285], ["N", 0.5, 0.3333, 0.2285], ["N", 0.6667, 0.6667, 0.2285], ["N", 0.8333, 1.0, 0.2285], ["N", 0.6667, 0.1667, 0.2285], ["N", 0.8333, 0.5, 0.2285], ["N", 0.0, 0.8333, 0.2285], ["N", 1.0, 0.3333, 0.2285], ["H", 0.3333, 1.0, 0.2496], ["H", 0.1667, 0.1667, 0.2496], ["H", 0.3333, 0.5, 0.2496], ["H", 0.5, 0.8333, 0.2496], ["H", 0.6667, 0.6667, 0.2496], ["H", 0.6667, 0.1667, 0.2496], ["H", 0.8333, 0.5, 0.2496], ["H", 0.0, 0.8333, 0.2496], ["H", 1.0, 0.3333, 0.2496], ["N", 0.8036, 0.4724, 0.8505], ["O", 0.2356, 0.5217, 0.6671], ["Ca", 0.2202, 0.2432, 0.6524], ["O", 0.5096, 0.0841, 0.8764], ["Ca", 0.3391, 0.9789, 0.7476], ["Ca", 0.7971, 0.6285, 0.8852], ["Si", 0.6416, 0.1309, 0.9511], ["O", 0.67, 0.2837, 0.9609], ["N", 0.4464, 0.2994, 0.8716], ["O", 0.4896, 0.0914, 0.6717], ["Si", 0.3347, 0.2485, 0.7096], ["Si", 0.2365, 0.8241, 0.8979], ["N", 0.7606, 0.2303, 0.7657], ["Si", 0.0053, 0.8476, 0.951], ["Si", 0.9717, 0.9695, 0.7401], ["O", 0.6999, 0.7099, 0.9189], ["Si", 0.4811, 0.4503, 0.855], ["Si", 0.782, 0.3104, 0.8444], ["O", 0.7326, 0.7389, 0.7991], ["Si", 0.6834, 0.6766, 0.9508], ["N", 0.1471, 0.4217, 0.72], ["Si", 0.5467, 0.7669, 0.6874], ["Si", 0.1967, 0.5163, 0.6345], ["N", 0.4847, 0.2514, 0.7134], ["Si", 0.6478, 0.0775, 0.8853], ["Si", 0.4734, 0.1813, 0.8563], ["N", 0.809, 0.8534, 0.7478], ["N", 0.6133, 0.8032, 0.6217], ["O", 0.2667, 0.6094, 0.9588], ["Si", 0.4741, 0.8532, 0.7931], ["Ca", 0.6558, 0.157, 0.6393], ["O", 0.9056, 0.8581, 0.8691], ["O", 0.0879, 0.0337, 0.7664], ["N", 0.9993, 0.7307, 0.6127], ["O", 0.6679, 0.8055, 0.9637], ["O", 0.3317, 0.141, 0.9585], ["O", 0.7204, 0.3254, 0.6747], ["Si", 0.1384, 0.1992, 0.7582], ["Ca", 0.3167, 0.2503, 0.9131], ["O", 0.1018, 0.4429, 0.9269], ["O", 0.7956, 0.7246, 0.6418], ["O", 0.2158, 0.3395, 0.9621], ["Ca", 0.2748, 0.8157, 0.8349], ["N", 0.6654, 0.3489, 0.6188], ["Si", 0.1414, 0.9393, 0.6921], ["O", 0.6702, 0.1133, 0.9186], ["O", 0.7008, 0.8984, 0.6924], ["O", 0.6562, 0.9368, 0.8822], ["O", 0.8711, 0.2677, 0.714], ["O", 0.9858, 0.9763, 0.6199], ["N", 0.7686, 0.4696, 0.7919], ["N", 0.4311, 0.6535, 0.7125], ["O", 0.3263, 0.6691, 0.6203], ["O", 0.5589, 0.6513, 0.6676], ["O", 0.1175, 0.0827, 0.897], ["Si", 0.0425, 0.9247, 0.8881], ["Si", 0.4595, 0.653, 0.7486], ["Ca", 0.7494, 0.8601, 0.839], ["O", 0.1358, 0.6921, 0.9182], ["Si", 0.0146, 0.2576, 0.7084], ["O", 0.3664, 0.2283, 0.6173], ["Si", 0.7335, 0.8547, 0.7784], ["O", 0.4386, 0.7485, 0.8197], ["Ca", 0.3732, 0.5125, 0.8038], ["N", 0.605, 0.2526, 0.8305], ["O", 0.368, 0.058, 0.8327], ["N", 0.4761, 0.0008, 0.9617], ["O", 0.2009, 0.3857, 0.6198], ["N", 0.5372, 0.5136, 0.62], ["O", 0.0179, 0.2125, 0.6767], ["Ca", 0.8502, 0.0158, 0.6551], ["O", 0.3253, 0.7791, 0.8793], ["O", 0.2859, 0.2414, 0.7413], ["Si", 0.5589, 0.257, 0.6834], ["O", 0.494, 0.3285, 0.6616], ["O", 0.5709, 0.5278, 0.9635], ["N", 0.1614, 0.3338, 0.7769], ["O", 0.8275, 0.1417, 0.6211], ["O", 0.4762, 0.952, 0.6175], ["Ca", 0.8591, 0.5037, 0.6476], ["Si", 0.4916, 0.1165, 0.8073], ["Si", 0.757, 0.1278, 0.7951], ["N", 0.4595, 0.834, 0.6676], ["Si", 0.9648, 0.8304, 0.634], ["O", 0.9823, 0.9754, 0.9615], ["N", 0.2502, 0.8826, 0.6972], ["O", 0.4411, 0.1582, 0.7801], ["Si", 0.1458, 0.4502, 0.7565], ["N", 0.1584, 0.8617, 0.9632], ["O", 0.9936, 0.5445, 0.9635], ["Ca", 0.801, 0.6435, 0.7606], ["O", 0.1417, 0.8585, 0.8764], ["N", 0.8059, 0.0088, 0.7952], ["O", 0.2192, 0.1146, 0.69], ["Si", 0.5223, 0.3554, 0.6286], ["O", 0.55, 0.4571, 0.823], ["N", 0.9943, 0.4583, 0.7619], ["Si", 0.8476, 0.3546, 0.7393], ["N", 0.5573, 0.8112, 0.7668], ["Si", 0.2894, 0.5022, 0.6988], ["Si", 0.4168, 0.94, 0.6892], ["Si", 0.322, 0.9904, 0.9508], ["O", 0.327, 0.3764, 0.6927], ["O", 0.5012, 0.9665, 0.718], ["O", 0.0324, 0.8989, 0.718], ["Si", 0.113, 0.5809, 0.9416], ["O", 0.7759, 0.446, 0.7329], ["O", 0.7772, 0.2094, 0.8693], ["O", 0.6036, 0.5991, 0.8677], ["O", 0.8485, 0.7054, 0.9628], ["Si", 0.472, 0.8192, 0.6331], ["N", 0.5794, 0.0278, 0.8037], ["O", 0.0503, 0.5051, 0.6243], ["Si", 0.6247, 0.6677, 0.6371], ["O", 0.9848, 0.8296, 0.9178], ["N", 0.8557, 0.2834, 0.8154], ["O", 0.5163, 0.5485, 0.7573], ["Si", 0.6909, 0.4413, 0.8229], ["O", 0.2991, 0.5959, 0.7618], ["O", 0.0415, 0.8863, 0.6638], ["N", 0.0074, 0.1373, 0.7316], ["O", 0.7646, 0.1034, 0.9641], ["O", 0.313, 0.9648, 0.9173], ["O", 0.3302, 0.8558, 0.7866], ["Ca", 0.7138, 0.0188, 0.7326], ["Si", 0.247, 0.4614, 0.9404], ["Ca", 0.7861, 0.9588, 0.9258], ["O", 0.3522, 0.4761, 0.8501], ["Ca", 0.5541, 0.3537, 0.7562], ["O", 0.3587, 0.485, 0.9177], ["Si", 0.8598, 0.3837, 0.7874], ["Ca", 0.4489, 0.6633, 0.8831]]}, "definitions": "The barrier for holes is the channel's valence edge less the insulator's, and that for electrons is the insulator's conduction edge less the channel's. By our own rule, the glass's valence edge passes over one filled level for every 20 anions, which in oxides usually puts it 0.2 to 0.7 eV under the highest, and with nitrogen can put it further. Its conduction edge passes over up to as many empty levels that are spread over fewer than ten atoms.", "run_times": ["r²SCAN and HSE06 on the channel's crystal (4 atoms): 11 s on 16 vCPUs (Intel Xeon).", "melt, quench and vibrations of the glass with PET-MAD, 6 runs (124 atoms): 1,446 to 1,558 s each on 4 vCPUs (Intel Xeon).", "r²SCAN relaxation of the glass in the DFT code, 6 runs (124 atoms): 259 to 602 s each on 16 vCPUs (Intel Xeon).", "levels of the glass in the DFT code, once with HSE06 and twice with dielectric-dependent PBE0, 6 runs (124 atoms): 374 to 1,084 s each on 16 vCPUs (Intel Xeon).", "melt and quench of the insulator on the channel with PET-MAD, 10 runs (300 atoms): 548 to 1,594 s each on 16 vCPUs (AMD EPYC, Intel Xeon).", "r²SCAN relaxation of the stack in the DFT code, 10 runs (390 atoms): 411 to 1,501 s each on 16 vCPUs (Intel Xeon)."]}